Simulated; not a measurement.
{"formula": "LiNiO2", "space_group": "P2_1/c", "property": "magnetic ordering temperature, exchange couplings and magnons", "method": {"name": "r²SCAN+U (U = 2.4 eV on Ni) fit to collinear orders' energies, with a classical Monte Carlo", "program": "The DFT code and UppASD 6.0.2", "known_error": "On oxides and fluorides with a U it was mostly too low, and came within a quarter of the measured ordering temperature for 7 of 9 in our first test but only 1 of 11 in a second, where it gave 0.1 to 2 times the measured one, and it was far too high for a ferromagnetic iodide."}, "notes": ["The couplings are from the energies of collinear orders, with the relaxed crystal held. 34 runs were made, in cells of up to 32 atoms. The k-meshes have 72 to 250 points.", "The Curie–Weiss temperature is much rougher than an ordering temperature, and can have the wrong sign where couplings compete.", "A coupling's neighbours are the number of such pairs that an atom of its first site has, on average.", "With the same couplings, quantum spins S would have mean-field and Curie–Weiss temperatures (S + 1)/S times as large as these classical ones.", "With a U the couplings and magnons may still be too strong. Classical spins order too low, which can hide that in the temperature.", "The remaining notes are on the crystal's structure and ground state.", "In our tests on oxides, the gap in r²SCAN with a U missed measured ones by 0.5 eV on average, and was about as often too wide as too narrow.", "r²SCAN+U can choose the wrong magnetic order, or give one to a crystal that really has none."], "structure": {"cell": {"a": 4.926, "b": 2.919, "c": 4.887, "beta": 107.5}, "sites": [["Li", "2a", 0, 0, 0], ["Ni", "2d", 0.5, 0, 0.5], ["O", "4e", 0.2758, 0.0506, 0.753]], "relaxed_in": "r²SCAN+U (U = 2.4 eV on Ni)", "starting_structure": "a calculated one from the Open Quantum Materials Database"}, "values": {"neel_temperature_K": 20, "mean_field_temperature_K": 28, "curie_weiss_temperature_K": 1.6, "model_keeps_the_order": true, "magnon_bandwidth_meV": 24, "fastest_magnon_speed_km_per_s": 5.4, "mean_spins_with_what_they_induce_μB": {"Ni": 1.0}, "chief_couplings": [{"pair": "Ni–Ni", "distance_Å": 2.85, "neighbours": 4, "spins": "half opposed", "J_meV": -0.66}, {"pair": "Ni–Ni", "distance_Å": 2.92, "neighbours": 2, "spins": "opposed", "J_meV": -1.64}, {"pair": "Ni–Ni", "distance_Å": 4.89, "neighbours": 2, "spins": "opposed", "J_meV": 0.04}, {"pair": "Ni–Ni", "distance_Å": 4.93, "neighbours": 2, "spins": "opposed", "J_meV": 0.03}, {"pair": "Ni–Ni", "distance_Å": 5.01, "neighbours": 4, "spins": "half opposed", "J_meV": 0.04}, {"pair": "Ni–Ni", "distance_Å": 5.01, "neighbours": 4, "spins": "half opposed", "J_meV": 0.01}, {"pair": "Ni–Ni", "distance_Å": 5.69, "neighbours": 2, "spins": "parallel", "J_meV": 1.0}, {"pair": "Ni–Ni", "distance_Å": 5.69, "neighbours": 2, "spins": "parallel", "J_meV": -0.12}, {"pair": "Ni–Ni", "distance_Å": 5.73, "neighbours": 2, "spins": "parallel", "J_meV": 0.31}, {"pair": "Ni–Ni", "distance_Å": 5.73, "neighbours": 2, "spins": "parallel", "J_meV": 0.03}, {"pair": "Ni–Ni", "distance_Å": 5.8, "neighbours": 2, "spins": "parallel", "J_meV": 0.46}, {"pair": "Ni–Ni", "distance_Å": 5.84, "neighbours": 2, "spins": "parallel", "J_meV": 0.47}, {"pair": "Ni–Ni", "distance_Å": 6.29, "neighbours": 4, "spins": "half opposed", "J_meV": 0.19}, {"pair": "Ni–Ni", "distance_Å": 6.49, "neighbours": 4, "spins": "half opposed", "J_meV": 0.22}, {"pair": "Ni–Ni", "distance_Å": 6.49, "neighbours": 2, "spins": "opposed", "J_meV": 0.09}, {"pair": "Ni–Ni", "distance_Å": 6.49, "neighbours": 2, "spins": "opposed", "J_meV": -0.03}]}, "measured": ["Measured on LiNiO2 (R-3m): Curie-Weiss temperature 30 K (slightly Ni-rich Li1-zNi1+zO2, z about 0.027; fit 50 K to room temperature, magnetic susceptibility).", "Measured on LiNiO2 (R-3m): Curie-Weiss temperature 29 K (with a little nickel in lithium's place, from the magnetic susceptibility, on a powder)."], "ground_state": {"method": "r²SCAN+U", "program": "dft", "energy_above_hull_meV_per_atom": 4, "magnetic_order": "antiferromagnetic"}, "notes_on_the_results": {"notes": ["They are fitted to E = −Σ J e·e over pairs of unit vectors, so a positive J favours parallel spins. There are 16 couplings, out to 6.5 Å, which take in those of longer bonds. The fit misses the energies by 0.01 meV per spin, where those energies span 7.0 meV per spin.", "All of one atom's couplings add up to: Ni +7.33 meV. In such a sum each counts as positive where it favours this order. In the model, parallel spins lie 3.5 meV per spin above this order, with the structure held.", "In the model this order is stable against every small turn, so no spiral, canting or other order lies lower.", "The magnons are from linear spin-wave theory without anisotropy. The lowest branch's long waves travel at up to 3.6 km/s. Another branch, with little or no gap, reaches 5.4 km/s, by the same theory in our own scripts. The second is taken as the magnons' speed."]}, "run_times": {"this_property": ["r²SCAN+U single point, 31 runs (spin-polarised): from 4 s (16 atoms, 144 k-points) to 46 s (32 atoms, 75 k-points) on 16 vCPUs, summing to 8.5 min.", "r²SCAN+U single point, 3 runs (spin-polarised): from 8 s (8 atoms, 250 k-points) to 11 s (16 atoms, 5×5×5 k-mesh) on 4 vCPUs (AMD EPYC), summing to 29 s.", "UppASD, classical Heisenberg Monte Carlo temperature scan with the model's ground state and spin waves (4 spins and 84 couplings per cell, supercells of some thousands of spins): 17 s on 16 vCPUs (Intel Xeon).", "Together these used 2.4 vCPU-hours."]}}